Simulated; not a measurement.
{"title": "A matched pair for the selective deposition of Ru: Ru(EtCp)₂, with SiMe₃(OMe) as the inhibitor, on Ru(0001) and on Si₃N₄", "precursor": "Ru(EtCp)₂ [bis(ethylcyclopentadienyl)ruthenium]", "inhibitor": "SiMe₃(OMe) [methoxytrimethylsilane]", "co-reactant": "H₂ [hydrogen]", "series": ["Selective deposition: Ru(EtCp)₂ [bis(ethylcyclopentadienyl)ruthenium], after each inhibitor, on two surfaces. The first is bare Ru(0001), and the second is amorphous Si₃N₄ with 4.3 NH₂ and 4.3 NH per nm²"], "method": "Plane-wave PAW DFT, on periodic slabs. Learned potentials quenched any glass and proposed the poses and paths, and r²SCAN+rVV10 refined the lowest, so it gives the structures, bond lengths and charges. The other functionals' energies are single points on those structures, with hybrids only where the slab has a gap. A lower pose or path may exist, and only a few sorts of first reaction were searched. On a layer those were up to three sorts at what is left of the surface, and one attack on the inhibitor.", "known_errors": "Such calculations failed our test of whether they predict a measured selectivity. A kinetic rule, which we fixed beforehand, turned their energies into a call of growth on one surface, on the other, or with no selectivity. It was right for 22 of 50 published cases (44%), where always saying “no selectivity” is right for 25. Of the 25 selective cases it got 6 and had 3 backwards, and it called 9 of the other 25 selective. Where all the functionals agreed it was right for 19 of 38. On 24 further cases it got 11, as does that same guess. This tests the slabs, the energies and that rule together, and says nothing of any one energy's accuracy. The simpler comparisons of rates that are given here weren't tested themselves, and neither they nor the methods' agreement should be read as a forecast of whether or where a film grows. Each surface is one small, ideal patch, which is taken to stay as it is. A rate is that of the most reactive site that was found, however scarce, so a face with few such sites can seem as reactive as one with many. Steps, grain boundaries, dirt, later reactions, the precursor's decomposition in the gas and the growth of nuclei are left out, so a ratio of first steps' rates isn't a film's selectivity. This method's transition states missed our check against measurements: r²SCAN+rVV10 put 18 of 19, mostly of small molecules on silicon and metals, lower against the gas than experiments do, and was off by 0.38 eV on average (76% of their mean size, or 3.7 decades in a rate at 250 °C), and rev-vdW-DF2 by 0.30 eV (59%). A second check judged r²SCAN+rVV10's mean errors by pass marks that we fixed beforehand. Its measurements are mostly of small molecules, and its desorptions mostly of weakly bound ones, near 200 K. The 55 free-energy barriers to desorption from metals were 22% off, mostly too high, which passes, but is no better than guessing one value for all (rev-vdW-DF2 was 30% off, mostly too low, and misses). Without Au and Ag r²SCAN+rVV10's error is 32%, which would miss. The 31 on bare oxides and graphite were 18% off, which passes (rev-vdW-DF2 was 29% off, and misses). The 20 prefactors of desorption were 1.5 decades off, mostly too high, which only just passes, but is no better than guessing one value for all. The 16 free-energy barriers to a first reaction on metals were 26% off, mostly too low, which misses (rev-vdW-DF2 was 26% off, mostly too low, and misses). The 14 free-energy barriers to a layer's decomposition on metals were 51% off, mostly too high, which misses, and is no better than guessing one value for all (rev-vdW-DF2 was 50% off, and misses). The worst was four times too high, in a perfect layer that left its fragments no free site, and 3 more layers gave no value. The 10 chances that a precursor reacts at a collision were 4.2 decades off, too high in 8, which misses, and is no better than guessing one value for all (rev-vdW-DF2 was 4.0 decades off, too high in 8, and misses). About half of those references are our estimates from the dose that saturates a face, whereas the calculation is for its best site. The 12 chances that H₂ or CH₄ reacts at a collision with a metal were 1.6 decades off, too high in 12, which passes (rev-vdW-DF2 was 1.0 decades off, too high in 10, and passes). The 43 full layers' densities were 27% off, which misses. On metals the outcome was right for 42 of 43 molecules that react on heating, and 18 of 27 that leave whole, which misses. Another 5 of its slowest cases hadn't ended. No rate was checked for a precursor of Mo, Ru or Hf, on a native oxide, or for any precursor on a layer. The Si₃N₄ slab isn't in its lowest form. The values here count from the slab as it was prepared, unless they say otherwise.", "definitions": "Energies are electronic ones, in eV, with no zero-point term. A binding energy, a top and a reaction energy count from the surface and the molecule apart, and are negative where they lie lower. A reaction's top is its highest saddle, or what stands in for one, and its products may lie higher still. Its barrier is that top above the whole molecule's bound state, as it's given. No barrier was searched between that state and the gas or a path's start, so the desorption barrier is taken as the binding's size. A reaction's values are those of the site where its path was followed, and its product may lie lower at another. A table of the fastest reaction's rates takes each method's own fastest at each temperature. But on a layer each reaction's way in from the gas was followed too, and gives the top where it's the harder step. A layer's loss counts from the intact layer, with any co-reactant apart. It's that of one of the better-held molecules, so a weaker one may go sooner, and the last ones later. A method that has no value for it is given r²SCAN+rVV10's in the fates. Those and the uptakes are a freshly dosed layer's, before any co-reactant. A star marks what is bound to the surface, and ·H a molecule or ligand that has taken up a hydrogen.", "rates": {"about": "Rates are by transition-state theory, from each named method's energies on r²SCAN+rVV10's structures, with a value for each temperature. The spread is the range of the methods' logarithms. rev-vdW-DF2 and optB88-vdW are close kin, so their agreement shows little. Gases are ideal, with their translation, rigid rotation, symmetry number and spin. Calculated vibrations are r²SCAN+rVV10's harmonic ones, of the whole molecule and of the surface's light atoms that it engages. A small imaginary one counts as real, and any under 50 cm⁻¹ is raised to that. Estimated vibrations come from a rule of ours, which turns a gas's rigid motions into soft vibrations and is fitted to calculated ones, so their prefactors are only typical ones. On 919 calculated states, most of them outside that fit, it misses the free energy's thermal part by 12% on average (about 13-fold in a rate at 280 °C), and by far more with bulky ligands, so it's shifted to match a like calculated state where there is one. For a bulky precursor that is bonded or reacting on an insulator's layer, that shift instead comes from fits of ours to how tightly its structure is held, made on about 4,000 calculated states. With each face left out in turn, they miss those states' thermal part by 5% on average (about threefold in a rate at 250 °C). They're less sure in the most crowded states, and at a top that is no saddle. On a conductor's layer the same fits are used, and are less sure, since they were made on insulators. They're corrected there by half of their mean miss on the clean face, for that precursor or else for others. Every site is taken to cover 0.2 nm², to match the calculated one, to ignore its neighbours and to trap each molecule that strikes it while it's empty. Desorption follows from that by detailed balance. “At once” marks a constant over kT/h, about 10¹³ s⁻¹, where this theory fails and no spread is given. A reaction's rate is how fast an unreacted site is converted for good, if that were its only reaction. A product can fall back until its by-product leaves, or until a further step uses it up, which is assumed to take a second. Only the time that a site spends unreacted is counted, so a rate can exceed that step's. A layer's group that leaves as a molecule counts as lost only once it's in the gas. An H atom that splits off an arriving molecule on a metal is assumed not to return. The rate includes the wait for a molecule, so it can't exceed the collisions, and methods that all reach that limit may still differ on the barrier. Tunnelling, other conformers and a weakly bound molecule's free gliding are left out, so the spread isn't the whole error. These are single steps on an ideal face, and not rates of growth.", "celsius": [150, 250, 350], "pressures_Pa": {"precursor": 10, "inhibitor": 100, "co-reactant": 100}}, "surfaces": {"Ru(0001)": {"is": "bare Ru(0001)", "work_function_eV": {"r²SCAN+rVV10": 5.15}}, "Si₃N₄": {"is": "amorphous Si₃N₄ with 4.3 NH₂ and 4.3 NH per nm²", "note": "This is one patch of 1.2 nm² of one glass, whose sites differ from each other and from other patches'. Its top has tetrahedra that share an edge, which may be unusually reactive.", "slab's_band_edges_from_the_vacuum_eV": {"r²SCAN+rVV10": {"highest_filled": -4.53, "lowest_empty": -0.76}, "HSE06-D3(BJ)": {"highest_filled": -5.15, "lowest_empty": -0.75}}}}, "precursor_on_the_clean_surfaces": {"Ru(0001)": {"cell": "1.01 nm², 64 atoms before the gas, 3×3 k-points and 510 eV", "doubts": ["Some of these results are doubtful; see the notes after them."], "whole_molecule": {"held_by": "3 bonds between its Ru and the face's Ru and 5 bonds between its C and the face's Ru", "shortest_distances_Å": {"its Ru to the face's Ru": 2.56, "its C to the face's Ru": 2.14}, "its_most_stretched_bond": "Ru–C, by 114%", "bader_charge_of_the_bound_molecule_e": -0.38, "binding_energy_eV": {"r²SCAN+rVV10": -3.15, "rev-vdW-DF2": -2.7, "optB88-vdW": -2.62, "spread": "0.53 eV (17%)"}, "vibrations": "calculated", "desorption": {"log10_prefactor_per_second_at_250_C": 18.1, "log10_rate_constant_per_second": {"r²SCAN+rVV10": [-20.3, -13.0, -8.0], "rev-vdW-DF2": [-15.0, -8.6, -4.3], "optB88-vdW": [-14.0, -7.9, -3.7], "spread": [6.3, 5.1, 4.3]}}}, "fastest_reaction_by_r²SCAN+rVV10_at_250_C": {"equation": "Ru(EtCp)₂ → C₁₄H₁₇Ru* + H*, by C–H scission", "doubts": ["Its top is the highest structure on the lowest way through all that DFT's search calculated, and may be no true saddle.", "Some of these results are doubtful; see the notes after them."], "sort": "scission of one of its C–H bonds", "lengths_at_its_top_Å": {"C–H, parting": 1.44}, "bader_charge_of_the_gas's_atoms_at_its_end_e": -0.59, "barrier_eV": {"r²SCAN+rVV10": 0.21, "rev-vdW-DF2": 0.18, "optB88-vdW": 0.22, "spread": "0.04 eV (19%)"}, "reaction_energy_eV": {"r²SCAN+rVV10": -3.94, "rev-vdW-DF2": -3.44, "optB88-vdW": -3.31, "spread": "0.63 eV (16%)"}, "vibrations": "calculated", "log10_prefactor_per_second_at_250_C": 13.0, "notes_on_the_results": {"doubts": ["An approximate top stands in for its transition state, so its rate is rough.", "On its path the molecule comes near its periodic image, so the values include that contact."]}}, "log10_rate_of_the_fastest_reaction_per_site_per_second": {"r²SCAN+rVV10": [4.2, 4.1, 4.1], "rev-vdW-DF2": [4.2, 4.1, 4.1], "optB88-vdW": [4.2, 4.1, 4.1], "spread": [0.0, 0.0, 0.0]}, "other_reactions": [{"equation": "Ru(EtCp)₂ → Ru(EtCp)* + EtCp*", "no_result": "DFT followed it, but its top, its product or its rate was unsound, so its values are left out. As calculated it wasn't clearly faster than those that are given, though it might be."}], "notes_on_the_results": {"doubts": ["The bound molecule comes within 2.3 Å of its periodic image, so its energy includes that contact.", "The bound molecule has a bond far longer than in the gas (Ru–C, by 114%), so it's only loosely called whole. Its binding, and the barriers that count from it, are those of a molecule that has already opened or partly come apart."]}}, "Si₃N₄": {"cell": "1.16 nm², 105 atoms before the gas, 1×1 k-points and 510 eV", "doubts": ["Some of these results are doubtful; see the notes after them."], "whole_molecule": {"held_by": "no bond or hydrogen bond, going by distances", "shortest_distances_Å": {"its H to the face's Si": 2.65}, "bader_charge_of_the_bound_molecule_e": -0.01, "binding_energy_eV": {"r²SCAN+rVV10": -0.91, "rev-vdW-DF2": -0.8, "optB88-vdW": -1.08, "HSE06-D3(BJ)": -1.05, "ωB97M-V": -1.04, "spread": "0.28 eV (31%)"}, "vibrations": "calculated", "desorption": {"log10_prefactor_per_second_at_250_C": 17.6, "log10_rate_constant_per_second": {"r²SCAN+rVV10": [8.0, 9.8, 11.0], "rev-vdW-DF2": [9.3, 10.9, 12.0], "optB88-vdW": [6.0, 8.2, 9.7], "HSE06-D3(BJ)": [6.3, 8.5, 9.9], "ωB97M-V": [6.5, 8.6, 10.0], "spread": [3.3, 2.7, 2.3]}}}, "fastest_reaction_by_r²SCAN+rVV10_at_250_C": {"equation": "N–H* + Ru(EtCp)₂ → N–Ru(EtCp)* + EtCpH", "doubts": ["Some of these results are doubtful; see the notes after them."], "sort": "exchange of its EtCp with the face's N–H", "lengths_at_its_top_Å": {"N–H, parting": 1.43, "H–C, forming": 1.29, "Ru–N, forming": 2.11}, "barrier_eV": {"r²SCAN+rVV10": 2.53, "rev-vdW-DF2": 2.42, "optB88-vdW": 2.37, "HSE06-D3(BJ)": 2.73, "ωB97M-V": 3.03, "spread": "0.66 eV (26%)"}, "reaction_energy_with_the_by_product_in_the_gas_eV": {"r²SCAN+rVV10": 1.74, "rev-vdW-DF2": 1.67, "optB88-vdW": 1.47, "HSE06-D3(BJ)": 1.69, "ωB97M-V": 1.82, "spread": "0.35 eV (20%)"}, "desorption_barrier_of_the_by_product_eV": {"r²SCAN+rVV10": 0.66, "rev-vdW-DF2": 0.56, "optB88-vdW": 0.74, "HSE06-D3(BJ)": 0.54, "ωB97M-V": 0.48, "spread": "0.26 eV (39%)"}, "vibrations": "calculated", "log10_prefactor_per_second_at_250_C": 12.3, "notes_on_the_results": {"doubts": ["A stretch of its way has no located saddle, and a higher one may lie there.", "A path with a saddle 0.18 eV lower was passed over, for its poorer product or its other stages."]}}, "log10_rate_of_the_fastest_reaction_per_site_per_second": {"r²SCAN+rVV10": [-20.0, -16.4, -14.0], "rev-vdW-DF2": [-20.1, -16.5, -14.1], "optB88-vdW": [-16.2, -13.4, -11.4], "HSE06-D3(BJ)": [-20.8, -17.1, -14.5], "ωB97M-V": [-24.4, -20.1, -17.0], "spread": [8.2, 6.7, 5.6]}, "notes_on_the_results": {"doubts": ["The bound molecule comes within 2.7 Å of its periodic image, so its energy includes that contact."]}}}, "inhibitor_on_the_clean_surfaces": {"Ru(0001)": {"cell": "1.01 nm², 64 atoms before the gas, 3×3 k-points and 540 eV", "whole_molecule": {"held_by": "1 bond between its O and the face's Ru", "shortest_distances_Å": {"its O to the face's Ru": 2.33}, "bader_charge_of_the_bound_molecule_e": -0.02, "binding_energy_eV": {"r²SCAN+rVV10": -1.04, "rev-vdW-DF2": -0.74, "optB88-vdW": -0.81, "spread": "0.30 eV (29%)"}, "vibrations": "calculated", "desorption": {"log10_prefactor_per_second_at_250_C": 18.0, "log10_rate_constant_per_second": {"r²SCAN+rVV10": [6.1, 8.4, 9.9], "rev-vdW-DF2": [9.7, 11.3, 12.4], "optB88-vdW": [8.9, 10.7, 11.8], "spread": [3.6, 2.9, 2.5]}}}, "fastest_reaction_by_r²SCAN+rVV10_at_250_C": {"equation": "SiMe₃(OMe) → C₄H₁₁OSi* + H*, by C–H scission", "doubts": ["Some of these results are doubtful; see the notes after them."], "sort": "scission of one of its C–H bonds", "lengths_at_its_top_Å": {"C–H, parting": 1.46}, "bader_charge_of_the_gas's_atoms_at_its_end_e": -0.63, "barrier_eV": {"r²SCAN+rVV10": 0.38, "rev-vdW-DF2": 0.4, "optB88-vdW": 0.51, "spread": "0.13 eV (34%)"}, "top_eV": {"r²SCAN+rVV10": -0.67, "rev-vdW-DF2": -0.34, "optB88-vdW": -0.3, "spread": "0.37 eV (55%)"}, "reaction_energy_eV": {"r²SCAN+rVV10": -1.85, "rev-vdW-DF2": -1.46, "optB88-vdW": -1.36, "spread": "0.49 eV (26%)"}, "vibrations": "calculated", "log10_prefactor_per_second_at_250_C": 12.5, "notes_on_the_results": {"doubts": ["Its reaction energy is that of a lower form of the product, to which no way was calculated."]}}, "log10_rate_of_the_fastest_reaction_per_site_per_second": {"r²SCAN+rVV10": [5.4, 5.3, 5.2], "rev-vdW-DF2": [4.6, 3.7, 3.1], "optB88-vdW": [4.3, 3.4, 2.8], "spread": [1.1, 1.9, 2.4]}, "other_reactions": [{"equation": "SiMe₃(OMe) → SiMe₃* + OMe*", "doubts": ["Some of these results are doubtful; see the notes after them."], "r²SCAN+rVV10": {"top_eV": -0.29, "reaction_energy_eV": -1.36}, "notes_on_the_results": {"doubts": ["Its top is a constrained structure, and no saddle.", "At 250 °C its product mostly falls back.", "On its path the molecule comes near its periodic image, so the values include that contact.", "Its reaction energy is that of a lower form of the product, to which no way was calculated."]}}]}, "Si₃N₄": {"cell": "1.16 nm², 105 atoms before the gas, 1×1 k-points and 540 eV", "whole_molecule": {"held_by": "2 hydrogen bonds between its O and the face's H", "shortest_distances_Å": {"its O to the face's H": 1.98}, "bader_charge_of_the_bound_molecule_e": -0.01, "binding_energy_eV": {"r²SCAN+rVV10": -0.72, "rev-vdW-DF2": -0.63, "optB88-vdW": -0.84, "HSE06-D3(BJ)": -0.78, "ωB97M-V": -0.8, "spread": "0.21 eV (29%)"}, "vibrations": "calculated", "desorption": {"log10_prefactor_per_second_at_250_C": 17.4, "log10_rate_constant_per_second": {"r²SCAN+rVV10": [10.2, 11.6, 12.5], "rev-vdW-DF2": [11.2, 12.4, "at once"], "optB88-vdW": [8.8, 10.4, 11.5], "HSE06-D3(BJ)": [9.4, 11.0, 12.0], "ωB97M-V": [9.2, 10.8, 11.8], "spread": [2.4, 2.0, null]}}}, "fastest_reaction_by_r²SCAN+rVV10_at_250_C": {"equation": "N–H* + SiMe₃(OMe) → N–SiMe₃* + MeOH", "doubts": ["Some of these results are doubtful; see the notes after them."], "sort": "exchange of its OMe with the face's N–H", "lengths_at_its_top_Å": {"N–H, parting": 1.05, "Si–O, parting": 2.38, "H–O, forming": 1.62, "Si–N, forming": 1.86}, "barrier_eV": {"r²SCAN+rVV10": 1.42, "rev-vdW-DF2": 1.3, "optB88-vdW": 1.35, "HSE06-D3(BJ)": 1.34, "ωB97M-V": 1.52, "spread": "0.22 eV (15%)"}, "top_eV": {"r²SCAN+rVV10": 0.7, "rev-vdW-DF2": 0.66, "optB88-vdW": 0.52, "HSE06-D3(BJ)": 0.55, "ωB97M-V": 0.72, "spread": "0.20 eV (29%)"}, "reaction_energy_with_the_by_product_in_the_gas_eV": {"r²SCAN+rVV10": 0.21, "rev-vdW-DF2": 0.22, "optB88-vdW": 0.11, "HSE06-D3(BJ)": -0.02, "ωB97M-V": 0.1, "spread": "0.24 eV (114%)"}, "desorption_barrier_of_the_by_product_eV": {"r²SCAN+rVV10": 0.42, "rev-vdW-DF2": 0.36, "optB88-vdW": 0.43, "HSE06-D3(BJ)": 0.39, "ωB97M-V": 0.36, "spread": "0.07 eV (17%)"}, "vibrations": "calculated", "log10_prefactor_per_second_at_250_C": 10.3, "notes_on_the_results": {"doubts": ["A stretch of its way has no located saddle, and a higher one may lie there."]}}, "log10_rate_of_the_fastest_reaction_per_site_per_second": {"r²SCAN+rVV10": [-10.7, -9.1, -7.9], "rev-vdW-DF2": [-10.3, -8.7, -7.6], "optB88-vdW": [-8.6, -7.3, -6.4], "HSE06-D3(BJ)": [-9.0, -7.7, -6.7], "ωB97M-V": [-10.9, -9.2, -8.0], "spread": [2.3, 1.9, 1.6]}}}, "inhibitor_layers": {"Ru(0001)": {"form": "a layer of SiC₄H₁₁O from SiMe₃(OMe), held by C–Ru and O–Ru bonds (SiMe₃(OMe) → SiC₄H₁₁O* + ½ H₂)", "molecules_in_the_cell": 4, "molecules_per_nm2": 2.5, "height_Å": 5.0, "bonds_to_the_face": {"Si–Ru": {"for_each_molecule": 0.5, "mean_Å": 2.36}, "C–Ru": {"for_each_molecule": 2.5, "mean_Å": 2.16}, "O–Ru": {"for_each_molecule": 1.0, "mean_Å": 2.26}}, "share_of_the_face_hidden_from_above": 0.92, "widest_opening_from_above_Å": 1.0, "widest_opening_with_one_missing_Å": 5.7, "energy_of_adding_the_first_eV": {"r²SCAN+rVV10": -1.23, "rev-vdW-DF2": -0.97, "optB88-vdW": -0.93, "spread": "0.30 eV (24%)"}, "loss_by_heat": {"doubts": ["Only the scission of one of each molecule's Si–C bonds was searched. Its other bonds may part far sooner.", "Some of these results are doubtful; see the notes after them."], "top_eV": {"r²SCAN+rVV10": 0.18, "rev-vdW-DF2": 0.17, "optB88-vdW": 0.23, "spread": "0.06 eV (33%)"}, "reaction_energy_eV": {"r²SCAN+rVV10": -0.52, "rev-vdW-DF2": -0.47, "optB88-vdW": -0.34, "spread": "0.18 eV (35%)"}, "vibrations": "estimated", "log10_rate_of_crossing_its_top_per_molecule_per_second": {"r²SCAN+rVV10": [10.7, 11.3, 11.6], "rev-vdW-DF2": [10.9, 11.4, 11.7], "optB88-vdW": [10.3, 10.9, 11.3], "spread": [0.6, 0.5, 0.4]}, "notes_on_the_results": {"doubts": ["By r²SCAN+rVV10 at 250 °C its product mostly falls back, so its rate of crossing is an upper limit on its decomposing by this path.", "Its top has no imaginary vibration among the atoms that were moved, so it's very flat, or needs more of the face to move.", "In C₄H₁₁OSi* → CH₂* + C₃H₉OSi* nothing was followed to the gas. Its products lie where the path ended, which may be far above their lowest places. So the molecule may decompose nearly as fast as it crosses that top.", "Of the layer's molecules, 2 broke further as it was packed. Only the others were tried, and the best held of those where the better-held half has none."]}}}, "Si₃N₄": {"no_layer": "No layer was built, since by r²SCAN+rVV10 the whole molecule leaves within a second even at 100 °C, and no reaction that was found would leave a lasting product within an hour at 1 kPa and up to 400 °C."}}, "precursor_on_a_full_layer": {"Ru(0001)": {"note": "These take the layer as given, though r²SCAN+rVV10 doesn't show it to stay at 150 or 250 or 350 °C.", "cell": "1.57 nm², with 168 atoms in the slab and its layer, 2×2 k-points and a cutoff of 540 eV", "not_searched": ["The clean face's reaction Ru(EtCp)₂ → Ru(EtCp)* + EtCp* wasn't searched here.", "The products of an attack at the O that anchors the inhibitor, with a ligand going to the face's Ru didn't keep their bonds as DFT relaxed them."], "whole_molecule": {"held_by": "no bond or hydrogen bond, going by distances", "shortest_distances_Å": {"its C to an inhibitor's H": 2.66}, "height_of_its_Ru_above_the_undisturbed_layer's_highest_heavy_atom_Å": 2.7, "bader_charge_of_the_bound_molecule_e": 0.01, "binding_energy_eV": {"r²SCAN+rVV10": -0.71, "rev-vdW-DF2": -0.6, "optB88-vdW": -0.86, "spread": "0.26 eV (37%)"}, "vibrations": "estimated", "desorption": {"log10_prefactor_per_second_at_250_C": 18.2, "log10_rate_constant_per_second": {"r²SCAN+rVV10": [11.1, 12.5, "at once"], "rev-vdW-DF2": [12.4, "at once", "at once"], "optB88-vdW": [9.4, 11.1, 12.2], "spread": [3.0, null, null]}}}, "fastest_reaction_by_r²SCAN+rVV10_at_250_C": {"equation": "Ru(EtCp)₂ → C₁₄H₁₇Ru* + H*, by C–H scission", "doubts": ["Some of these results are doubtful; see the notes after them."], "sort": "scission of one of its C–H bonds", "lengths_at_its_top_Å": {"C–H, parting": 1.41}, "barrier_eV": {"r²SCAN+rVV10": 1.39, "rev-vdW-DF2": 1.49, "optB88-vdW": 1.55, "spread": "0.16 eV (12%)"}, "top_eV": {"r²SCAN+rVV10": 0.69, "rev-vdW-DF2": 0.89, "optB88-vdW": 0.69, "spread": "0.20 eV (29%)"}, "reaction_energy_eV": {"r²SCAN+rVV10": -0.41, "rev-vdW-DF2": -0.11, "optB88-vdW": -0.27, "spread": "0.30 eV (73%)"}, "vibrations": "estimated", "log10_prefactor_per_second_at_250_C": 12.6, "notes_on_the_results": {"doubts": ["By r²SCAN+rVV10 at 250 °C its H could return within a second, so its rate holds only if that H is carried off.", "Its saddle wasn't followed down to the reactants and the products."]}}, "log10_rate_of_the_fastest_reaction_per_site_per_second": {"r²SCAN+rVV10": [-8.5, -7.3, -6.4], "rev-vdW-DF2": [-11.0, -9.2, -8.0], "optB88-vdW": [-8.6, -7.3, -6.4], "spread": [2.5, 1.9, 1.6]}}}, "precursor_on_a_layer_with_one_molecule_missing": {"Ru(0001)": {"note": "These take the layer as given, though r²SCAN+rVV10 doesn't show it to stay at 150 or 250 or 350 °C.", "cell": "1.57 nm², with 151 atoms in the slab and its layer, 2×2 k-points and a cutoff of 540 eV", "not_searched": ["No further reaction was searched, since in the learned potential the precursor reacts freely with the face itself."], "whole_molecule": {"held_by": "no bond or hydrogen bond, going by distances", "shortest_distances_Å": {"its C to the face's Ru": 2.65}, "height_of_its_Ru_above_the_undisturbed_layer's_highest_heavy_atom_Å": 0.2, "bader_charge_of_the_bound_molecule_e": 0.01, "binding_energy_eV": {"r²SCAN+rVV10": -1.11, "rev-vdW-DF2": -0.79, "optB88-vdW": -1.07, "spread": "0.32 eV (29%)"}, "vibrations": "estimated", "desorption": {"log10_prefactor_per_second_at_250_C": 18.2, "log10_rate_constant_per_second": {"r²SCAN+rVV10": [6.4, 8.7, 10.2], "rev-vdW-DF2": [10.2, 11.7, 12.8], "optB88-vdW": [6.8, 9.0, 10.5], "spread": [3.8, 3.0, 2.6]}}}, "fastest_reaction_by_r²SCAN+rVV10_at_250_C": {"equation": "Ru(EtCp)₂ → C₁₄H₁₇Ru* + H*, by C–H scission", "doubts": ["Some of these results are doubtful; see the notes after them."], "sort": "scission of one of its C–H bonds", "lengths_at_its_top_Å": {"C–H, parting": 1.44}, "reaction_energy_eV": {"rev-vdW-DF2": -0.62, "optB88-vdW": -0.73}, "vibrations": "estimated", "log10_prefactor_per_second_at_250_C": 12.2, "notes_on_the_results": {"doubts": ["By r²SCAN+rVV10 at 250 °C its H could return within a second, so its rate holds only if that H is carried off.", "Its own way in had a hump, which isn't counted, since in the learned potential another pose gets to the face more easily. No path between the two was searched."]}}}}, "comparison": {"about": "These are calculated steps on ideal slabs, and no forecast of whether or where a film grows, even where the methods agree. A rule that we built on such steps called 22 of 50 published cases of selective deposition rightly (44%), where always saying “no selectivity” gets 25. What follows comes from the same states as the rates above. The precursor's uptake is how often an empty site gains it for at least a second. Where the bound molecule stays that long, every collision is assumed to count, less any that a calculated saddle before that state turns back. Otherwise it's the collisions times the chance of its likeliest reaction that leaves its central atom there. It has a range where a product can fall back or carry that atom off, or where the whole molecule, if it ignored its neighbours, would fill most sites but leaves within a second, as the further step that uses that state up takes a second or no time. Where r²SCAN+rVV10 has a by-product leave within that second, its calculated exit is the further step, and gives no range. By our own criterion the inhibitor stays where a lone molecule takes the layer's form within 100 s at 100 Pa, and then can't return to the gas within a second. A form that loses an H to a metal, or an acidic one to a bare metallic nitride's N or a metal's adsorbed O (whose hop to the metal is assumed), stays instead unless it's over 0.2 eV uphill in free energy, with that H adsorbed or gone as H₂ at 0.1 Pa, and always where we lack the H's energy. The layer is then taken to be complete, unless heat removes one of its molecules, or takes one over the top of a scission on a metal (other than a β hydrogen's), within a second, which may only thin it, and the precursor then has no rate. Nor has it where a form that wouldn't last crosses such a top, or loses one of two fragments other than H, sooner than it returns to the gas. Otherwise, where no form stays the surface is taken to be clean, though a few molecules may still break there, and where only another form does, whose layer wasn't calculated, the precursor has no rate. A layer is full by our own cut-off on what a further molecule gains, and a missing molecule's site is as it was before the inhibitor came. Further bonds, cross-links and reactions of a molecule's leftover ligands are left out, and only a few sorts of loss were searched. A form that has given off a by-product is assumed not to return, though on a hydroxylated oxide it might, by taking a neighbouring OH's proton.", "the_inhibitor's_fate": {"Ru(0001)": {"note": "These leave out a possible way of decomposing, which wasn't searched.", "r²SCAN+rVV10": ["thins or decomposes", "thins or decomposes", "thins or decomposes"], "rev-vdW-DF2": ["thins or decomposes", "thins or decomposes", "thins or decomposes"], "optB88-vdW": ["thins or decomposes", "thins or decomposes", "thins or decomposes"]}, "Si₃N₄": {"r²SCAN+rVV10": ["reacts too slowly to stay", "reacts too slowly to stay", "reacts too slowly to stay"], "rev-vdW-DF2": ["reacts too slowly to stay", "reacts too slowly to stay", "reacts too slowly to stay"], "optB88-vdW": ["reacts too slowly to stay", "reacts too slowly to stay", "reacts too slowly to stay"], "HSE06-D3(BJ)": ["reacts too slowly to stay", "reacts too slowly to stay", "reacts too slowly to stay"], "ωB97M-V": ["reacts too slowly to stay", "reacts too slowly to stay", "reacts too slowly to stay"]}}, "log10_of_the_precursor's_uptake_on_Ru(0001)_over_that_on_Si₃N₄": {"without the inhibitor": {"r²SCAN+rVV10": [24.2, 20.6, 18.1], "rev-vdW-DF2": [24.3, 20.7, 18.2], "optB88-vdW": [20.4, 17.5, 15.5], "spread": [3.9, 3.2, 2.7]}}, "at_250_C": {"the inhibitor": "By r²SCAN+rVV10, on Ru(0001) the inhibitor thins or decomposes, and on Si₃N₄ it reacts too slowly to stay. On Ru(0001) heat breaks up a better-held molecule of the layer in very roughly 10^-11 s (C₄H₁₁OSi* → CH₂* + C₃H₉OSi*, -0.5 eV), though its fragments may rejoin. What that leaves can differ from the calculated gap. On Ru(0001) 2 of the layer's 4 molecules broke further as it was packed.", "without the inhibitor": "By r²SCAN+rVV10, on Ru(0001) the precursor binds by 3.2 eV and stays, and is assumed to be taken up at every collision, which is an upper limit, as any barrier on its way in is left out. On Ru(0001) its bound state already has a bond far longer than in the gas, and so is partly reacted. On Si₃N₄ the precursor is taken up by reacting (N–H* + Ru(EtCp)₂ → N–Ru(EtCp)* + EtCpH), at under 10^-10 s⁻¹. On Si₃N₄ part of that reaction's way has no calculated top, so the rate may be too high. On Si₃N₄ that reaction may have an easier way than the one that is given, so the rate may be too low. Its calculated uptake is at least tenfold faster on Ru(0001) by all 3 methods."}}, "run_times": {"about": "Measured hours of all the calculations that this pair draws on, most of which other records share. A card is a GPU.", "programs": ["dft", "dft", "PET-MAD-S 1.6.0", "simple-dftd3 1.7"], "r²SCAN+rVV10": {"core_hours": 2163.55, "card_hours": 0.31}, "rev-vdW-DF2": {"core_hours": 230.45}, "optB88-vdW": {"core_hours": 192.74}, "HSE06-D3(BJ)": {"core_hours": 0.25, "card_hours": 0.06}, "ωB97M-V": {"core_hours": 0.69, "card_hours": 0.1}, "searches, and other runs": {"core_hours": 516.2, "card_hours": 0.19}}}